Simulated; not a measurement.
{"formula": "Rb2Na2TeSe", "space_group": "P4mm", "property": "band gap", "method": {"name": "HSE06, without phonons or spin–orbit coupling, but for the values that name the coupling", "program": "dft", "known_error": "In our tests on 150 semiconductors to which it gave 1 to 4 eV, HSE06 missed the measured gap by 0.3 eV on average, and was up to about 1 eV too narrow in ionic ones."}, "notes": ["The change that spin–orbit coupling makes to the gap is from HSE06 made self-consistent with it.", "In our tests on 16 gaps under 4 eV, HSE06 with the coupling was 0.2 eV narrower than measured on average, and it can be 1 eV narrower in an ionic crystal."], "structure": {"cell": {"a": 4.987, "c": 8.071}, "sites": [["Rb", "1a", 0, 0, 0], ["Rb", "1b", 0.5, 0.5, 0.3035], ["Na", "2c", 0.5, 0, 0.6736], ["Te", "1a", 0, 0, 0.4481], ["Se", "1b", 0.5, 0.5, 0.8704]], "relaxed_in": "r²SCAN+rVV10", "starting_structure": "a calculated one from the Open Quantum Materials Database"}, "values": {"band_gap_eV": 2.78, "gap_type": "indirect", "valence_top_at": "Z", "conduction_bottom_at": "Γ", "least_direct_gap_eV": 2.81, "least_direct_gap_at": "Γ", "band_gap_with_spin_orbit_eV": 2.54, "least_direct_gap_with_spin_orbit_eV": 2.57}, "ground_state": {"method": "r²SCAN+rVV10", "program": "dft", "energy_above_hull_meV_per_atom": 11, "band_gap_eV": 2.44, "band_gap_with_spin_orbit_eV": 2.23, "magnetic_order": "none"}, "run_times": {"this_property": ["HSE06 single point with band energies, 2 runs (6 atoms): 11 s (18 k-points, bands at 1 k-point) and 39 s (75 k-points, bands at 3 k-points) on 16 vCPUs (Intel Xeon).", "HSE06+SOC single point with band energies (6 atoms, 18 k-points, bands at 1 k-point): 60 s on 16 vCPUs (Intel Xeon).", "Together these used 29 vCPU-minutes."]}}